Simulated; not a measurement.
{"formula": "Sr5Ge2N6", "space_group": "C2/c", "property": "point defect", "of": {"defect": "N on Ge's site"}, "method": {"name": "HSE06 supercell at one k-point, with the atoms held where r²SCAN left them after a search in PBEsol, and corrected for its size", "program": "VASP 6.6.1, with our DFT code for the band gap and the permittivities, and pydefect 0.10.1 for the correction", "known_error": "This sort of defect wasn't checked systematically, but donors' levels deeper than 0.1 eV were 0.3 eV from measured ones on average, and anion vacancies' 0.5 eV."}, "notes": ["Charges from +1 to −3 were calculated, in a supercell of 78 atoms whose images lie 10.4 Å apart. There, at one mean-value k-point, away from Γ, VASP relaxed 21 defect structures with PBEsol, and then, with r²SCAN, the best at each charge that the defect held. A relaxation stops, often at its first step in the second functional, once it is predicted to gain under 4 meV more in the first or 8 meV in the second, and that gain is counted. One that runs out of steps may have up to 50 meV left. The size correction (after Kumagai and Oba) uses a static permittivity of 17 to 37 by axis.", "Only the nearest neighbours are listed, so longer bonds may be left out.", "The remaining notes are on the crystal's structure and ground state.", "The gap in r²SCAN is typically 20 to 30% too narrow, by our tests."], "caution": "Some of these results are doubtful; see the notes after them.", "structure": {"cell": {"a": 10.381, "b": 6.556, "c": 13.561, "beta": 100.17}, "sites": [["Sr", "4e", 0, 0.1215, 0.25], ["Sr", "8f", 0.0581, 0.2344, 0.9968], ["Sr", "8f", 0.1553, 0.4122, 0.7155], ["Ge", "8f", 0.223, 0.3746, 0.4239], ["N", "8f", 0.0564, 0.4613, 0.373], ["N", "8f", 0.1484, 0.0435, 0.6483], ["N", "8f", 0.2169, 0.0744, 0.4364]], "relaxed_in": "r²SCAN", "starting_structure": "a calculated one from the Materials Project"}, "values": {"host_band_gap_eV": 2.51, "stable_charges": null, "transition_levels": [{"charges": "+1/-1", "above_valence_band_eV": null, "below_conduction_band_eV": null}]}, "ground_state": {"method": "r²SCAN", "program": "our DFT code", "energy_above_hull_meV_per_atom": 0, "magnetic_order": "none"}, "notes_on_the_results": {"notes": ["VASP then ran HSE06 on five of the defect's structures and on the perfect cell, with the atoms held. Those are the states that were stable in r²SCAN or might become so, and the hybrid hasn't tested any other charge. The valence-band top is the perfect cell's highest level, moved by r²SCAN's step from its k-point to the true top, and the gap of 2.5 eV is HSE06's by our DFT code.", "The study in r²SCAN has these doubts. At a charge of 0 the electron is loosely trapped. In our tests such ones came out up to 1.1 eV deeper than in HSE06, so that charge's energy and levels aren't settled. That charge may be the lowest in mid-gap, so the energy there isn't settled. A separate search, for the crystal's doping limits, found this defect lower, with a formation energy at the valence-band top of 1.04 eV at a charge of +2 and 9.78 eV at −3. So which charges are stable isn't settled, nor is any level or energy that this undercuts. The hybrid ran only on its structures, so a level beside a charge of +2 and −3 isn't settled here either.", "As the Fermi level rises through the gap, the defect's charge seems to go from +1 to −1. (+1/−1) isn't settled: at a charge of 0, the study in r²SCAN, with self-interaction taken out, traps its electron, and the hybrid binds it less than that study does, and by under 0.6 eV if at all, on a structure from that study. Whatever that state's energy, the charges +1 and −1 cross 1.87 eV above the valence-band top and 0.63 eV below the conduction-band bottom, so the donor level is at least that deep. The charge of −1 may not be stable at all, since the state at a charge of 0 may lie lower.", "Counting from the valence-band top, the study from r²SCAN's energies, in the same gap, has (+1/0) at 1.72 eV; (0/−1) at 1.89 eV. That study's energy at a charge of 0 isn't plain r²SCAN's, whose self-interaction tends to spread a carrier. The trapped electron's energy is taken from its orbital, as calculated in the same structure without that carrier. Not all of that study's levels are settled.", "At a charge of +1, it has 3 N at 1.36 Å, where Ge had 4 N at 1.84 to 1.98 Å (of which 1 N is now 3.11 Å away), and lies 0.5 Å off the site. At a charge of −1, it has 2 N at 1.32 to 1.34 Å, where Ge had 4 N at 1.84 to 1.98 Å (of which 2 N are now 2.95 to 3.23 Å away), and lies 1.0 Å off the site.", "At a charge of −1, HSE06 leaves a force of 1.1 eV/Å, net of any in the perfect cell, on an atom, so that state might gain up to some tenths of an eV by relaxing. With self-interaction taken out, the study in r²SCAN traps an electron 0.78 eV from the conduction-band bottom, at a charge of 0. Methods can differ by half an eV or more on such a carrier, even on one structure.", "These further numbers aren't settled. A state at a charge of 0 isn't counted, since a carrier is bound less than in r²SCAN with its self-interaction taken out. If it is counted, then by HSE06's own states, at +1, 0, −1 and −2, the metastable (+1/0) lies 0.36 eV below the conduction-band bottom.", "HSE06 often makes so wide a gap too narrow, by a few tenths of an eV or, in the widest, by over 2 eV, so levels may lie further from one edge or both than is given, and one just inside the true gap may be missed."]}, "run_times": {"this_property": ["Our DFT code, r²SCAN single point (26 atoms, 24 k-points): 23 s on 4 vCPUs (AMD EPYC).", "Our DFT code, HSE06 single point with band energies (26 atoms, 30 k-points, bands at 3 k-points): 4.0 min on 16 vCPUs (AMD EPYC).", "Our DFT code, r²SCAN single point with band energies (26 atoms, 50 k-points, bands at 4 k-points): 26 s on 16 vCPUs (Intel Xeon).", "Our DFT code, r²SCAN DFPT Γ-point phonons, permittivity and Born charges with their ground state (26 atoms, 32 k-points, further k-points of its own for the field's response): 2.4 min on 16 vCPUs (AMD EPYC).", "Our DFT code, r²SCAN DFPT Γ-point phonons with their ground state (26 atoms, 147 k-points): 4.1 min on 16 vCPUs (AMD EPYC).", "pydefect, finite-size charge corrections, 32 runs: 2 to 5 s each on 4 vCPUs, summing to 90 s.", "Its runs, timed or not, include those on the perfect crystal, and the semilocal search for the defect's structures."]}}